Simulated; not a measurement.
{"material": "amorphous SiO₂/largely crystalline HfO₂ with an oxide layer of 75% Sn and 25% Ce", "family": "dipole layers between amorphous silica and largely crystalline hafnia", "design": {"dopant": "Sn", "codopant": "Ce", "share": 25}, "added_cations_1e14_per_cm2": {"Ce": 1.81, "Sn": 5.44}, "method": "Learned potentials made this structure. NEP89 quenched the two films, and PET-MAD relaxed them, and then, with every mass set to 25 u, melted the middle of the stack at 5000 K, held it at 3200 K for 4.5 ps, cooled it to 1400 K in 9 ps and then to 100 K, and relaxed it. r²SCAN at 500 eV (PAW, Γ point, dipole correction) then relaxed it for up to 12 steps, towards 0.12 eV/Å. Atoms tagged 0 stayed where the potentials put them, and those tagged 2 moved as one body. The undoped stacks' and crystalline oxides' values were calculated beforehand in the DFT code, with the same PAW files. A threshold shift is the vacuum step of a blank, which is the same stack with a layer of HfO₂, less this stack's.", "check_against_measurements": "This method missed its check: for six elements, differences between mean shifts were 0.32 V off, where 0.25 was allowed and predicting no change gives 0.44. That supports a large change's direction, and not its size. The other quantities are unchecked. No measured shift was compared for Ce. No measured shift was compared for Sn.", "limits": "There is no silicon channel, gate metal or fixed charge, and the layer was put at the interface by hand. The potentials have no explicit long-range electrostatics. PET-MAD's energies favour large dipoles more than r²SCAN's do, so it probably exaggerates differences between layers. The slab's free faces can set its gap. The melt's height is fixed by an assumed volume for each oxide, which the added thickness mostly repeats.", "note": "This is one small glass. Its step scatters from glass to glass by 0.6 to 1.2 V, depending on the layer, so only the mean of many is a prediction. A state's shares are as the DFT code divides it among the atoms, and another division would give other shares.", "zero_of_the_shifts": "The blank only adds HfO₂ to HfO₂, which should shift nothing, yet its vacuum step lies 0.26 ± 0.05 V from that of the stack with no layer, for an unknown cause. So the zero of these shifts is unsure by about that much, and those from the blank were mostly more negative than the measured ones. This layer's mean shift is negative from the blank and positive from the stack with no layer, so the calculation doesn't show which way it moves a threshold.", "threshold_shift_of_all_cells_V": {"mean": -0.17, "standard_error": 0.061, "cells": 120, "mean_from_the_stack_with_no_layer": 0.108}, "r2SCAN": {"vacuum_step_hafnia_less_silica_eV": -1.028, "slab_gap_eV": 1.113, "highest_filled_state_shares": {"Si": 0.0, "O": 0.94, "Hf": 0.05, "Sn": 0.0, "Ce": 0.01}, "lowest_empty_state_shares": {"Si": 0.0, "O": 0.05, "Hf": 0.0, "Sn": 0.0, "Ce": 0.95}, "threshold_shift_V": -1.054, "largest_force_left_eV_per_angstrom": 0.08, "dopants": {"Ce": {"effective_coordination_number": 4.9, "oxygen_bond_angstrom": 2.194, "share_of_its_oxygens_on_Si": 0.18, "share_of_its_oxygens_on_Hf": 0.82}, "Sn": {"effective_coordination_number": 4.67, "oxygen_bond_angstrom": 2.013, "share_of_its_oxygens_on_Si": 0.52, "share_of_its_oxygens_on_Hf": 0.44}}, "Si_O_Si_bridges": 37, "oxygens_on_one_Si": 22, "O_O_bonds": 0}, "structure_from_the_learned_potentials": {"cell_angstrom": [10.5, 10.5, 29.0], "elements": "Si Si Si O O Si O Si O O O O O Si O Si O Si O O O Si O O Si O O O O O Si Si Si O Si Si O Si O O O O Si O Si O O O O O Si Si O O O Si Si O O O Si O O Si O O O O O O O O Hf O O O Hf O O O O O O O O O O O Hf Hf O O O O Hf O Hf Hf Hf Hf Hf O O O O Hf O Hf O Hf Hf O O O O Hf O O Hf O Hf Hf Hf O O Hf Hf O Hf Hf O O O O Hf O O O O O O O O O Sn O O O Ce O O Sn O O Sn O O Sn O O O Sn Sn O Ce O O O", "tags": "100000100111101010100010000011111100110000011010001111111110111101101000122212212212222111111221112121211212122211211122211221112212212111221221111111111111111111111111", "positions_angstrom": [[3.383, 4.837, 10.989], [4.351, 6.326, 8.629], [2.448, 8.462, 7.78], [2.838, 4.144, 5.94], [7.627, 9.33, 5.082], [5.653, 1.527, 7.529], [5.102, 0.821, 8.86], [7.677, 0.293, 5.777], [6.146, 0.677, 6.21], [6.29, 2.256, 12.628], [7.895, 4.427, 20.216], [3.869, 6.271, 10.245], [9.155, 6.868, 12.118], [7.079, 5.138, 5.882], [6.696, 9.537, 16.395], [1.261, 4.443, 6.19], [2.33, 4.268, 9.928], [0.442, 7.311, 6.131], [4.374, 9.429, 10.57], [1.574, 8.473, 6.397], [0.241, 3.421, 5.389], [9.214, 2.897, 5.705], [8.06, 4.504, 11.404], [8.537, 1.519, 5.046], [8.112, 7.9, 5.712], [5.745, 7.101, 8.471], [7.882, 7.853, 7.333], [10.353, 6.924, 7.582], [10.327, 3.698, 10.135], [8.198, 10.107, 11.396], [0.083, 7.568, 9.079], [9.423, 10.166, 10.35], [7.93, 6.143, 11.328], [0.41, 6.162, 9.906], [7.291, 6.694, 8.322], [4.309, 4.074, 6.618], [3.288, 2.578, 13.955], [9.136, 4.364, 17.865], [3.362, 9.729, 8.128], [4.557, 2.524, 6.931], [8.149, 4.062, 5.321], [8.451, 0.153, 7.194], [8.473, 1.536, 8.063], [9.549, 8.697, 9.6], [3.876, 10.487, 9.45], [7.405, 5.312, 7.474], [1.487, 8.368, 9.069], [3.285, 7.091, 7.694], [7.002, 2.208, 8.133], [9.685, 7.836, 5.278], [1.694, 0.788, 11.339], [10.399, 3.115, 11.636], [8.007, 6.578, 9.744], [2.514, 4.895, 12.424], [9.325, 2.035, 11.958], [7.409, 0.316, 15.704], [2.864, 4.128, 13.928], [9.16, 0.977, 9.404], [0.394, 10.403, 11.0], [4.376, 4.826, 8.053], [5.332, 5.573, 15.17], [6.421, 6.301, 11.96], [10.436, 4.281, 12.841], [0.868, 4.657, 9.377], [0.984, 4.418, 7.81], [2.694, 0.902, 10.063], [1.624, 4.306, 14.944], [9.368, 2.627, 7.303], [7.661, 10.363, 14.17], [7.318, 6.586, 5.148], [1.026, 5.926, 5.552], [5.529, 4.662, 5.693], [1.122, 10.101, 19.786], [3.972, 6.392, 22.132], [6.459, 1.146, 23.891], [3.972, 9.892, 22.133], [7.234, 3.385, 15.846], [6.502, 6.393, 21.934], [1.255, 6.388, 21.955], [7.719, 8.156, 19.392], [6.458, 4.644, 23.888], [3.66, 1.139, 23.952], [1.48, 9.63, 15.296], [8.899, 8.14, 23.954], [1.214, 4.639, 23.911], [6.459, 8.149, 23.884], [9.229, 2.886, 22.139], [6.528, 4.737, 14.338], [6.54, 9.906, 19.803], [4.134, 7.799, 18.821], [5.341, 8.091, 20.388], [0.575, 4.736, 20.338], [5.615, 6.358, 18.387], [6.501, 9.9, 21.93], [2.511, 6.39, 23.534], [0.61, 6.681, 14.63], [1.377, 6.524, 19.831], [2.701, 0.674, 14.528], [10.346, 1.137, 22.434], [0.098, 0.041, 16.617], [7.752, 9.891, 23.519], [5.379, 4.575, 16.472], [1.256, 9.891, 21.953], [2.478, 0.057, 12.562], [4.094, 9.3, 14.062], [2.511, 2.888, 23.534], [7.712, 0.954, 19.511], [10.344, 4.637, 22.437], [8.56, 2.71, 14.42], [7.752, 6.39, 23.521], [2.511, 9.89, 23.535], [9.228, 9.888, 22.137], [10.465, 8.018, 20.226], [0.029, 1.25, 20.351], [6.504, 2.889, 21.931], [1.155, 2.862, 19.766], [5.35, 4.589, 20.235], [9.952, 8.568, 16.428], [7.752, 2.887, 23.52], [3.659, 8.14, 23.95], [5.09, 4.642, 22.415], [4.473, 4.544, 18.416], [6.995, 6.15, 19.865], [1.256, 2.884, 21.952], [3.974, 2.891, 22.135], [9.452, 7.967, 18.335], [6.849, 2.719, 19.784], [2.532, 1.128, 20.064], [5.089, 8.144, 22.413], [5.092, 1.142, 22.414], [2.471, 8.424, 19.747], [1.215, 8.141, 23.911], [8.898, 4.637, 23.952], [10.345, 3.405, 18.305], [10.345, 8.14, 22.436], [5.374, 2.716, 18.344], [0.858, 1.583, 15.252], [9.25, 4.422, 16.183], [1.216, 1.141, 23.911], [8.902, 1.136, 23.953], [3.124, 5.972, 19.049], [9.229, 6.389, 22.142], [3.658, 4.641, 23.949], [5.302, 1.058, 20.307], [6.334, 4.197, 12.324], [4.669, 3.966, 11.29], [3.307, 7.937, 16.796], [1.691, 0.333, 17.878], [3.806, 1.169, 18.371], [2.806, 3.301, 18.569], [6.439, 1.634, 15.782], [0.436, 6.31, 12.733], [10.018, 9.883, 18.54], [7.715, 3.508, 17.853], [4.861, 8.99, 15.884], [3.928, 0.374, 16.098], [8.777, 0.766, 16.433], [10.402, 3.342, 14.864], [0.779, 6.935, 17.892], [5.559, 7.125, 15.353], [1.315, 2.302, 11.798], [1.343, 7.75, 16.067], [7.828, 1.084, 12.69], [8.785, 5.912, 18.363], [3.708, 8.334, 12.197], [3.979, 5.253, 14.341], [5.0, 9.624, 18.357], [1.824, 7.555, 12.106]]}, "structure_after_r2SCAN": {"cell_angstrom": [10.5, 10.5, 29.0], "elements": "Si Si Si O O Si O Si O O O O O Si O Si O Si O O O Si O O Si O O O O O Si Si Si O Si Si O Si O O O O Si O Si O O O O O Si Si O O O Si Si O O O Si O O Si O O O O O O O O Hf O O O Hf O O O O O O O O O O O Hf Hf O O O O Hf O Hf Hf Hf Hf Hf O O O O Hf O Hf O Hf Hf O O O O Hf O O Hf O Hf Hf Hf O O Hf Hf O Hf Hf O O O O Hf O O O O O O O O O Sn O O O Ce O O Sn O O Sn O O Sn O O O Sn Sn O Ce O O O", "tags": "100000100111101010100010000011111100110000011010001111111110111101101000122212212212222111111221112121211212122211211122211221112212212111221221111111111111111111111111", "positions_angstrom": [[3.407, 4.794, 10.98], [4.351, 6.326, 8.629], [2.448, 8.462, 7.78], [2.838, 4.144, 5.94], [7.627, 9.33, 5.082], [5.653, 1.527, 7.529], [5.123, 0.804, 8.858], [7.677, 0.293, 5.777], [6.146, 0.677, 6.21], [6.319, 2.156, 12.514], [7.964, 4.196, 20.154], [3.884, 6.242, 10.25], [9.194, 6.776, 12.111], [7.079, 5.138, 5.882], [6.759, 9.35, 16.343], [1.261, 4.443, 6.19], [2.341, 4.25, 9.926], [0.442, 7.311, 6.131], [4.382, 9.367, 10.539], [1.574, 8.473, 6.397], [0.241, 3.421, 5.389], [9.214, 2.897, 5.705], [8.086, 4.44, 11.338], [8.537, 1.519, 5.046], [8.112, 7.9, 5.712], [5.745, 7.101, 8.471], [7.882, 7.853, 7.333], [10.353, 6.924, 7.582], [10.363, 3.638, 10.114], [8.226, 10.073, 11.399], [0.088, 7.548, 9.083], [9.432, 10.15, 10.342], [7.955, 6.08, 11.311], [0.414, 6.134, 9.906], [7.291, 6.694, 8.322], [4.309, 4.074, 6.618], [3.324, 2.433, 13.927], [9.178, 4.136, 17.821], [3.362, 9.729, 8.128], [4.557, 2.524, 6.931], [8.149, 4.062, 5.321], [8.451, 0.153, 7.194], [8.473, 1.536, 8.063], [9.555, 8.678, 9.592], [3.904, 10.463, 9.448], [7.405, 5.312, 7.474], [1.496, 8.343, 9.072], [3.285, 7.091, 7.694], [7.002, 2.208, 8.133], [9.685, 7.836, 5.278], [1.723, 0.722, 11.342], [10.43, 3.043, 11.608], [8.012, 6.563, 9.74], [2.552, 4.816, 12.426], [9.359, 1.959, 11.91], [7.446, 0.138, 15.654], [2.878, 3.979, 13.913], [9.164, 0.96, 9.394], [0.423, 10.361, 10.967], [4.376, 4.826, 8.053], [5.363, 5.415, 15.153], [6.454, 6.216, 11.961], [10.448, 4.195, 12.817], [0.878, 4.633, 9.375], [0.984, 4.418, 7.81], [2.738, 0.871, 10.088], [1.624, 4.108, 14.918], [9.368, 2.627, 7.303], [7.675, 10.211, 14.112], [7.318, 6.586, 5.148], [1.026, 5.926, 5.552], [5.529, 4.662, 5.693], [1.169, 9.88, 19.753], [4.047, 6.163, 22.096], [6.534, 0.917, 23.855], [4.047, 9.662, 22.098], [7.237, 3.208, 15.818], [6.576, 6.163, 21.899], [1.329, 6.159, 21.92], [7.773, 7.932, 19.361], [6.533, 4.414, 23.853], [3.734, 0.909, 23.916], [1.536, 9.46, 15.298], [8.974, 7.911, 23.919], [1.288, 4.41, 23.876], [6.534, 7.92, 23.849], [9.303, 2.656, 22.104], [6.539, 4.584, 14.294], [6.6, 9.677, 19.768], [4.18, 7.576, 18.8], [5.389, 7.89, 20.348], [0.632, 4.501, 20.291], [5.67, 6.141, 18.366], [6.576, 9.67, 21.895], [2.586, 6.16, 23.499], [0.754, 6.522, 14.576], [1.428, 6.29, 19.799], [2.734, 0.531, 14.525], [10.421, 0.908, 22.399], [0.127, -0.147, 16.6], [7.827, 9.661, 23.483], [5.446, 4.403, 16.446], [1.33, 9.661, 21.918], [2.496, -0.067, 12.546], [4.148, 9.205, 14.067], [2.585, 2.659, 23.499], [7.77, 0.72, 19.465], [10.418, 4.408, 22.401], [8.559, 2.527, 14.349], [7.826, 6.161, 23.486], [2.585, 9.66, 23.5], [9.303, 9.659, 22.102], [10.505, 7.771, 20.182], [0.077, 1.022, 20.315], [6.578, 2.659, 21.896], [1.198, 2.625, 19.722], [5.418, 4.374, 20.203], [9.998, 8.365, 16.39], [7.826, 2.657, 23.485], [3.734, 7.91, 23.915], [5.165, 4.413, 22.38], [4.528, 4.331, 18.4], [7.058, 5.92, 19.836], [1.331, 2.654, 21.917], [4.049, 2.662, 22.1], [9.496, 7.74, 18.305], [6.912, 2.487, 19.749], [2.592, 0.886, 20.067], [5.164, 7.914, 22.377], [5.166, 0.912, 22.379], [2.513, 8.208, 19.702], [1.29, 7.912, 23.876], [8.972, 4.407, 23.917], [10.394, 3.177, 18.245], [10.419, 7.91, 22.401], [5.433, 2.513, 18.312], [0.864, 1.395, 15.186], [9.272, 4.199, 16.13], [1.29, 0.912, 23.876], [8.976, 0.907, 23.918], [3.177, 5.752, 19.02], [9.304, 6.16, 22.107], [3.733, 4.412, 23.914], [5.367, 0.822, 20.258], [6.376, 4.102, 12.271], [4.694, 3.924, 11.256], [3.336, 7.763, 16.78], [1.689, 0.229, 17.868], [3.865, 0.964, 18.378], [2.87, 3.077, 18.573], [6.467, 1.454, 15.728], [0.476, 6.208, 12.694], [10.071, 9.645, 18.499], [7.765, 3.275, 17.801], [4.893, 8.847, 15.925], [3.943, 0.219, 16.1], [8.814, 0.592, 16.379], [10.412, 3.149, 14.805], [0.831, 6.702, 17.849], [5.555, 6.977, 15.321], [1.345, 2.231, 11.814], [1.386, 7.576, 16.059], [7.884, 1.037, 12.726], [8.832, 5.686, 18.305], [3.742, 8.294, 12.196], [3.979, 5.084, 14.386], [5.06, 9.375, 18.271], [1.875, 7.46, 12.082]]}, "run_times": ["melt and quench of 2 cells with the learned potential PET-MAD, 64 runs (168 atoms): 2,030 to 7,468 s each on 4 vCPUs (AMD EPYC, Intel Xeon).", "r²SCAN relaxation, 128 runs (168 atoms): 374 to 7,427 s each on 16 vCPUs (AMD EPYC, Intel Xeon).", "HSE06 single point, 3 runs (168 atoms): 549 to 1,929 s each on 16 vCPUs (AMD EPYC, Intel Xeon)."]}